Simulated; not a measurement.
{"formula": "Sc2O", "space_group": "P-3m1", "property": "phonon-limited electrical resistivity", "method": {"name": "An attempt at harmonic phonons and their coupling to the electrons by linear response in r²SCAN, without spin–orbit coupling, and then at the Boltzmann equation, whose result our own script scales to the converged plasma energy", "program": "dft", "known_error": "In our tests it gave 0.35 to 1.6 times the measured resistivities of 37 compounds, and typically 0.85 times."}, "notes": ["The DFT code relaxed the crystal again in r²SCAN, where its volume is 1.2% larger and its cell's proportions change by 3%. Linear response gave its harmonic phonons and their coupling to the electrons, on a mesh that stands for a supercell 12 Å wide. The electrons' smearing of 0.4 eV, with which the phonons were calculated, can hide a weak charge-density wave. For the sums over the Fermi surface, the phonons and their coupling were interpolated onto a much denser mesh.", "Spin fluctuations are left out, and if they are strong here they would add to the resistivity.", "The remaining notes are on the crystal's structure and ground state.", "Without a U, r²SCAN can turn an insulating oxide or halide with moments into a metal.", "r²SCAN can give a metal moments that are too large, or that the real one lacks, and can choose the wrong order."], "caution": "Some of these results are doubtful; see the notes after them.", "structure": {"cell": {"a": 3.179, "c": 5.276}, "sites": [["Sc", "2d", "1/3", "2/3", 0.2469], ["O", "1a", 0, 0, 0]], "relaxed_in": "r²SCAN", "starting_structure": "a calculated one from the Alexandria database"}, "values": {"resistivity_300K_microohm_cm": null}, "ground_state": {"method": "r²SCAN", "program": "dft", "energy_above_hull_meV_per_atom": 30, "magnetic_order": "antiferromagnetic"}, "notes_on_the_results": {"notes": ["No value is given. The ground state has moments, which a run in PBEsol didn't keep, and this calculation is of the crystal without them.", "The run's numbers follow all the same. They may be far off.", "By the Boltzmann equation, phonons give a perfect crystal 53.7 μΩ cm at 300 K, as the inverse of its mean conductivity. It is 55.5 in the plane of a and b, and 50.4 along c.", "Carriers, in r²SCAN: a plasma energy of 3.49 eV, 0.90 states per eV per atom at the Fermi level, and a root mean square speed of 0.28 × 10⁶ m/s. The plasma energy is a root mean square over directions. It is 3.51 in the plane of a and b, and 3.45 along c.", "Scattering: λ = 0.58, and λ_tr = 0.67 with each collision counted by how much it turns the current. Half of λ_tr comes from phonons under 24.7 meV. The lifetime, by Drude's formula, is 7.47 fs.", "In μΩ cm, the resistivity is 1207 λ_tr over the square of the plasma energy in eV, times 0.90 for how fully 300 K excites the phonons, and times 0.90 for the rest: the current favours the states that scatter least, and the bands change within kT of the Fermi level. With only the temperature and the phonons' excitation changed, as in Ziman's formula, it rises by 0.400% per K at 300 K, and falls to 5.01 μΩ cm at 77 K, where that formula errs high. Half of the resistivity at 77 K comes from phonons under 21.3 meV.", "The mean free path, weighted by the current, is 2.41 nm. That is so short that a real crystal's resistivity would begin to saturate, below this value. A square wire 8 nm wide along c, the best of three directions at right angles, would have 64.8 μΩ cm, if its walls scatter every electron diffusely. Wires in other directions may differ: in our two tests on cubic metals, they gave up to 7% more in NiAl, and about twice as much in ReO₃.", "By Drude's formula, the resistivity is scaled from the plasma energy on the Fermi surface's mesh to the converged one. The mean free path isn't scaled, and its change with the mesh isn't given. With an eighth of the points on the mesh for the Fermi surface, the resistivity comes out within 1%, and the wire's differs by under 1%. The full mesh's density of states is within 3% of the converged one. The phonons' own mesh wasn't refined. At q = (0, 0, 0.5) and q = (0.5, 0, 0.5) in the reciprocal axes of the cell that is given, where a distortion would double the primitive cell, the phonons are merely interpolated, so an instability there could be missed.", "The remaining notes are on the crystal's structure and ground state.", "Another structure of this formula, one from OQMD in space group I4_1/amd, lies 30 meV per atom below the crystal."]}, "run_times": {"this_property": ["r²SCAN single point (3 atoms, 240 k-points): 4 s on 4 vCPUs (Intel Xeon).", "r²SCAN relaxation (3 atoms, 972 k-points, 7 steps): 10 s on 4 vCPUs (Intel Xeon).", "r²SCAN relaxation (3 atoms, 5,616 k-points, 4 steps): 10 s on 16 vCPUs (Intel Xeon).", "r²SCAN DFPT electron–phonon coupling with its ground state, Boltzmann resistivity and Eliashberg equations (3 atoms, 972 k-points, 36-point q-mesh, 18,432-point fine k- and q-mesh): 56 min on 16 vCPUs (Intel Xeon).", "Together these used 15 vCPU-hours."]}}